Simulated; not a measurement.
{"formula": "EuAgP", "space_group": "P6_3/mmc", "property": "Bader charges", "method": {"name": "r²SCAN, with Bader's analysis of the density", "program": "our DFT code", "known_error": "In our tests on over 100 crystals, our DFT code's and VASP's mean charges of an element differed by 0.01 e in the median, and by about 0.3 e at most, in perchlorates, where our DFT code's match a calculation with all the electrons."}, "notes": ["A Bader charge is not an oxidation state: in a salt it's usually smaller, and in an alloy it also counts how the atoms share the space.", "Our own script averages the atoms' charges, and gives any maximum of the density on a bond between two like atoms of a non-metal or metalloid to those atoms.", "Electrons between the atoms, as in an electride, count as an atom's unless the density has a maximum there.", "The remaining notes are on the crystal's structure and ground state.", "r²SCAN can make the volume of a compound of divalent Eu 5% too small.", "r²SCAN can choose the wrong magnetic order in a metal."], "caution": "The crystal's structure or ground state is in some doubt; see the notes after the results.", "structure": {"cell": {"a": 4.375, "c": 8.009}, "sites": [["Eu", "2a", 0, 0, 0], ["Ag", "2c", "1/3", "2/3", 0.25], ["P", "2d", "1/3", "2/3", 0.75]], "relaxed_in": "r²SCAN", "starting_structure": "a measured one from the Crystallography Open Database"}, "values": {"mean_charges_e": {"Eu": 1.39, "Ag": -0.21, "P": -1.19}, "mean_basin_volumes_Å3": {"Eu": 19.8, "Ag": 21.1, "P": 25.5}}, "ground_state": {"method": "r²SCAN", "program": "our DFT code", "energy_above_hull_meV_per_atom": 0, "magnetic_order": "ferromagnetic"}, "notes_on_the_results": {"notes": ["The remaining notes are on the crystal's structure and ground state.", "r²SCAN puts europium's filled 4f states too high, which often closes a gap, and then makes its magnetic order unreliable. In that functional the crystal's electrons nearly fill whole bands, so the real one may well be a semiconductor."]}, "run_times": {"this_property": ["Our DFT code, r²SCAN single point with Bader charges (6 atoms, 726 k-points, spin-polarised): 50 s on 4 vCPUs (AMD EPYC)."]}}